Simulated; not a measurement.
{"formula": "LaTaAsO", "space_group": "P4/nmm", "property": "electric field gradients and quadrupole couplings", "method": {"name": "r²SCAN", "program": "dft", "known_error": "In our tests on 74 crystals, none a known magnet or with a U, 83 quadrupole couplings lay typically 10% from the measured ones, but small ones can be far off, and in four salts with nearly degenerate d orbitals Fe's Mössbauer splittings were mostly 1.6 to 3 times too large."}, "notes": ["The gradients are for atoms at rest. Vzz is the tensor's principal value of largest size. A coupling is the size of eQVzz/h, for the isotope's tabulated quadrupole moment Q (Stone, IAEA, INDC(NDS)-0833, 2021).", "Spin–orbit coupling is left out, which can move the gradients at and beside Ta. In our tests it moved some heavy elements' by next to nothing, and Bi's in Bi₂Se₃ by over half.", "The gradients are those of the magnetic state, whose order, uneven filling of the orbitals or slight distortion can give a site a gradient or an asymmetry that the structure's symmetry forbids. Where it makes a site's atoms differ, the largest is given. An NQR line leaves out the hyperfine field of that order, which would split it."], "caution": "Some of these results are doubtful; see the notes after them.", "structure": {"origin_choice": 2, "cell": {"a": 4.038, "c": 9.558}, "sites": [["La", "2c", 0.25, 0.25, 0.3702], ["Ta", "2a", 0.75, 0.25, 0], ["As", "2c", 0.25, 0.25, 0.8164], ["O", "2b", 0.75, 0.25, 0.5]], "relaxed_in": "r²SCAN", "starting_structure": "a calculated one from the Open Quantum Materials Database"}, "values": {"sites": {"La": {"Vzz_1e21_V_per_m2": 2.2, "asymmetry": 0.0, "isotope": "139La", "quadrupole_coupling_size_MHz": 11.0, "highest_NQR_line_MHz": 2.35}, "Ta": {"Vzz_1e21_V_per_m2": 15.1, "asymmetry": 0.0, "isotope": "181Ta", "quadrupole_coupling_size_MHz": 1159, "highest_NQR_line_MHz": 248}, "As": {"Vzz_1e21_V_per_m2": -2.26, "asymmetry": 0.0, "Vzz_axis": "along c", "isotope": "75As", "quadrupole_coupling_size_MHz": 17.0, "highest_NQR_line_MHz": 8.5}, "O": {"Vzz_1e21_V_per_m2": 1.1, "asymmetry": 0.0, "isotope": "17O", "quadrupole_coupling_size_MHz": 0.679, "highest_NQR_line_MHz": 0.204}}}, "ground_state": {"method": "r²SCAN", "program": "dft", "energy_above_hull_meV_per_atom": 52, "magnetic_order": "ferromagnetic", "kind_of_order_is_decided_in_this_method": false}, "notes_on_the_results": {"notes": ["At As, a coarser mesh of k-points changes the gradient by 8%.", "By Löwdin's projections, As's p orbital along the axis of Vzz holds 1.29 electrons, and the two across it 1.28 each on average. These counts move charge from anions to cations, so they compare only between sites with like neighbours, and to about 0.03 electron. In our tests an imbalance of under 0.2 electron followed the gradient poorly.", "At La, Ta and O, a coarser mesh of k-points may change the gradient by up to a quarter, or by 0.04 × 10²¹ V/m² where it is small.", "The remaining notes are on the crystal's structure and ground state.", "The magnetic order is undecided, since the lowest states are too close to rank with confidence. DFT often gives a metal weak moments that the real one lacks, so this one's may not be real."]}, "run_times": {"this_property": ["r²SCAN single point with electric field gradients, 2 runs (8 atoms, spin-polarised): 32 s (1,210 k-points) and 50 s (2,400 k-points) on 16 vCPUs (AMD EPYC).", "r²SCAN single point (8 atoms, 576 k-points, spin-polarised): 82 s on 4 vCPUs (AMD EPYC).", "Together these used 27 vCPU-minutes."]}}